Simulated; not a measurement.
{"formula": "Ti4GeBi2", "space_group": "I4/mcm", "property": "relaxed structure and formation energy", "method": {"name": "r²SCAN", "program": "dft", "known_error": "On compounds other than oxides and halides in our tests, it missed measured formation enthalpies by 0.06 eV per atom and volumes by 1.6% on average. Its competing phases and elements may have used any of our builds. Put on one zero, their energies agreed within 0.13 meV per atom in nine of ten, but about one magnetic run in fifty ended in another state."}, "notes": ["A learned potential took the relaxation's first steps, and DFT finished it. No distortion of lower symmetry was looked for, except any that an order of spins or orbitals brings, so the crystal may be unstable against one.", "The hull is built from a list of measured and predicted phases of these elements, in the same method. Most of those were relaxed by a learned potential and then loosely by DFT, which in a few left the potential's cell as it was.", "In our tests the cohesive energies of 22 transition metals missed by 0.4 eV per atom on average, and a compound carries its elements' errors in proportion.", "Without spin–orbit coupling, which lowers free atoms of Tl, Pb, Bi and Po, the cohesive energy is too high.", "The states at the Fermi level are averaged over about 0.1 eV.", "The formation energy is relative to ω-Ti (lower in r²SCAN than its usual form), diamond Ge and rhombohedral Bi.", "Our list of phases has no other structure of this formula, so none was compared.", "r²SCAN can give a metal moments that are too large, or that the real one lacks, and can choose the wrong order."], "caution": "Some of these results are doubtful; see the notes after them.", "values": {"formation_energy_eV_per_atom": -0.426, "energy_above_hull_meV_per_atom": 16, "cohesive_energy_eV_per_atom": 4.31, "band_gap_eV": 0.0, "states_at_fermi_level_per_eV_per_atom": 0.89, "unenhanced_sommerfeld_coefficient_mJ_per_K2_per_mol_of_atoms": 2.09, "density_g_per_cm3": 8.14, "volume_Å3_per_atom": 19.89, "magnetic_order": "antiferromagnetic", "kind_of_order_is_decided_in_this_method": false, "net_moment_μB_per_formula_unit": 0.0, "formation_energy_with_spin_orbit_eV_per_atom": -0.402, "band_gap_with_spin_orbit_eV": 0.0, "states_at_fermi_level_with_spin_orbit_per_eV_per_atom": 0.86, "dimensions_of_bonding": 3, "is_polar": false, "nearest_neighbours_Å": {"Ge–Ge": 2.51, "Ti–Ge": 2.64, "Ti–Bi": 2.89}, "neighbours": {"Ti": "2 Ge at 2.64 Å, 4 Bi (1 at 2.89, 1 at 2.96 and 2 at 3.06 Å) and 7 Ti at 3.06 to 3.28 Å", "Ge": "2 Ge at 2.51 Å and 8 Ti at 2.64 Å", "Bi": "8 Ti (2 at 2.89, 2 at 2.96 and 4 at 3.06 Å)"}, "shortest_distances_of_other_pairs_Å": {"Bi–Bi": 3.88}, "lowest_mixture_of_other_formulas": [{"formula": "Ti5Bi4", "space_group": "I4/m", "share_of_atoms": 0.494, "formation_energy_eV_per_atom": -0.259, "structure_is_from": "Alexandria"}, {"formula": "Ti5Ge3", "space_group": "P6_3/mcm", "share_of_atoms": 0.381, "formation_energy_eV_per_atom": -0.75, "structure_is_from": "the Materials Project"}, {"formula": "Ti8Bi9", "space_group": "P4/nmm", "share_of_atoms": 0.124, "formation_energy_eV_per_atom": -0.227, "structure_is_from": "the Materials Project"}], "energy_above_that_mixture_meV_per_atom": 16}, "structure": {"cell": {"a": 10.535, "c": 5.017}, "sites": [["Ti", "16k", 0.0852, 0.2031, 0], ["Ge", "4a", 0, 0, 0.25], ["Bi", "8h", 0.1406, 0.6406, 0]], "relaxed_in": "r²SCAN", "before_relaxation": {"source": "a guess, made by putting other elements into another crystal's structure, and relaxing or resizing it with learned potentials", "space_group": "I4/mcm", "cell": {"a": 10.502, "c": 5.001}, "sites": [["Ti", "16k", 0.0838, 0.2037, 0], ["Ge", "4a", 0, 0, 0.25], ["Bi", "8h", 0.141, 0.641, 0]]}}, "notes_on_the_results": {"notes": ["The values with spin–orbit coupling rest on a further run, with no atom moved and the spins started along c. All the others leave it out. In our tests on four compounds of Pb, formation energies lay 0.12 eV per atom below measured enthalpies on average without the coupling, and 0.03 below with it. The coupling's change in the states at the Fermi level is only rough, above all near a band's edge, since its tetrahedra aren't corrected for the bands' curvature.", "The relaxed crystal is itself among the listed phases, one built by analogy with a form of Ti₄AlBi₂.", "The magnetic order is undecided, since the lowest states are too close to rank with confidence."]}, "run_times": {"relaxation_and_ground_state": ["The learned potential PET-MAD, first guess at the structure, which DFT may not use (14 atoms): 7 s on 4 vCPUs (AMD EPYC).", "r²SCAN single point, 3 runs (14 atoms): from 12 s (160 k-points, light settings) to 33 s (160 k-points, spin-polarised, light settings) on 4 vCPUs (AMD EPYC), summing to 62 s.", "r²SCAN single point, 33 runs (spin-polarised): from 12 s to 55 s (both of those: 14 atoms, 160 k-points, light settings) on 16 vCPUs (AMD EPYC), summing to 16 min.", "r²SCAN relaxation, 5 runs (spin-polarised): from 23 s (14 atoms, 160 k-points, 5 steps) to 51 s (14 atoms, 160 k-points, 4 steps) on 16 vCPUs (AMD EPYC), summing to 2.8 min.", "r²SCAN single point, 3 runs (14 atoms, 160 k-points, spin-polarised, light settings): 35 to 86 s each on 16 vCPUs (AMD EPYC), summing to 3.3 min.", "r²SCAN single point with band energies (28 atoms, 160 k-points, bands at 72 k-points, spin-polarised): 86 s on 16 vCPUs (AMD EPYC).", "r²SCAN single point with density of states (28 atoms, 32 k-points, 256-point k-mesh for the density of states, spin-polarised): 30 s on 16 vCPUs (AMD EPYC).", "r²SCAN+SOC single point with density of states (28 atoms, 32 k-points, 256-point k-mesh for the density of states): 1.9 min on 16 vCPUs (AMD EPYC).", "Together these used 7.0 vCPU-hours."]}}